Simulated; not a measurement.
{"material": "MgIr₂ on α-Ga₂O₃(0001)", "family": "contacts to zinc oxide and gallium oxide", "design": {"semiconductor": "alpha-Ga2O3", "face": "(0001)", "contact": "MgIr2"}, "name": "MgIr₂ on α-Ga₂O₃(0001)", "semiconductor": "alpha-Ga2O3", "semiconductor_face": "(0001)", "contact": "MgIr2", "contact_structure": "relaxed from COD 7222586", "contact_space_group": "P6_3/mmc", "spin": "none, so any magnetic order is left out", "terminating_element": null, "segregated_element": null, "method": "Periodic cells of alternating semiconductor and contact, each with two interfaces and its own orientation of the contact, which takes the strain. The learned potential PET-MAD chose each cell's endings and arrangement. Our DFT code then relaxed all but the semiconductor's middle in r²SCAN (PAW, 480 eV). A barrier joins r²SCAN's Fermi level to the bulk's HSE06 band edges through the electrostatic potential in that middle, with spin–orbit coupling in the valence edge. It and the interface energy are means of the cell's two interfaces. The interface energy is against the bulk semiconductor and the strained contact, whose strain energy is the learned potential's, at the chemical potentials given, which are in the middle of any range that is left free, and against the pure element for any added atoms. That with no reservoir has each cell at the potentials that favour it least, of those that the two crystals allow. A relaxation has settled once its forces are under 0.12 eV/Å and the next step promises under 0.03 eV, or once they are under 0.35 eV/Å and two steps have gained under 0.03 eV.", "check_against_measurements": {"summary": "This method failed its comparison with measurements on such contacts. Against published electron barriers of 28 contacts on ZnO and β-Ga₂O₃, it was 0.57 eV off (root mean square), and 0.28 eV too low on average. The difference between two contacts was 0.75 eV off, which is worse than the 0.25 eV of predicting none, as it makes barriers vary with the metal far more than measured ones do. Compounds and interface energies are unchecked. That comparison came before the search was made to favour stoichiometric faces, and a rerun of most of its cases was still worse than predicting none. The calculated gaps of ZnO and β-Ga₂O₃ are only 2.50 and 4.19 eV, against a measured 3.35 (as quoted in Allen's thesis, University of Canterbury, 2008) and 4.88 (as quoted by Mock et al., Physical Review B 96, 245205, 2017), so hole barriers are probably too low. So these values are this method's, and aren't known to be a real contact's.", "properties": {}}, "notes": ["every interface is clean and at 0 K; the search lets the outer 3 to 4 Å of each crystal mix, which for a reactive metal can take up most or all of the contact, as that may be only 11 Å thick", "the search is short and can miss the lowest arrangement, and the barriers have no image lowering or band bending", "the k-mesh is shifted to leave out the zone's centre, so states at a band's very edge aren't sampled; a negative barrier means that the Fermi level lies in the band, and its size is rough", "VASP supplied the band edges' small steps from the k-mesh to the true extrema, and the spin–orbit shift", "in choosing the cells, any more or less O than a stoichiometric face has was priced at whichever end of the semiconductor's range of chemical potentials favours it least"], "caution": "Some of these results are doubtful; see the notes after them.", "electron_barrier_eV": 0.38, "hole_barrier_eV": 4.24, "hse06_band_gap_eV": 4.62, "interface_energy_J_per_m2": -0.07, "interface_energy_with_no_reservoir_J_per_m2": 0.3, "values_are": "means over the cells", "cells_without_a_result": 0, "barrier_standard_error_eV": 0.56, "barrier_standard_error_is": "from the difference between a cell's two interfaces", "chemical_potentials_against_the_elements_eV": {"Ga": -2.59, "O": -1.72, "Mg": -0.48, "Ir": -0.24}, "cells": [{"contact_face": "(10-10)", "contact_strains_percent": [2.8, -3.5], "area_angstrom2": 43.0, "formula": "Ga44Ir25Mg18O66", "electron_barrier_eV": 0.34, "hole_barrier_eV": 4.28, "interface_energy_J_per_m2": 0.04, "rough_electron_barriers_at_the_semiconductors_upper_and_lower_faces_from_the_field_in_its_middle_eV": [1.45, -0.77], "k_mesh": [6, 4, 1], "largest_force_eV_per_angstrom": 0.084, "relaxation_settled": true, "thickest_mixed_layer_angstrom": 0.1, "contact_atoms": 43, "contact_atoms_over_3.6_angstrom_from_the_semiconductors": 29, "structure_from_the_learned_potential": {"lattice_angstrom": [[4.984, 0.0, 0.0], [0.0, 8.633, 0.0], [-1.842, 1.999, 41.588]], "species": ["Ir", "Ir", "Ir", "Ir", "Mg", "Mg", "Ir", "Ir", "Mg", "Mg", "Mg", "Ga", "Mg", "Ga", "O", "O", "O", "O", "O", "O", "Ga", "Ga", "Ga", "Ga", "O", "O", "O", "O", "O", "O", "Ga", "Ga", "Ga", "Ga", "O", "O", "O", "O", "O", "O", "Ga", "Ga", "Ga", "Ga", "O", "O", "O", "O", "O", "O", "Ga", "Ga", "Ga", "Ga", "O", "O", "O", "O", "O", "O", "Ga", "Ga", "Ga", "Ga", "O", "O", "O", "O", "O", "O", "Ga", "Ga", "Ga", "Ga", "O", "O", "O", "O", "O", "O", "Ga", "Ga", "Ga", "Ga", "O", "O", "O", "O", "O", "O", "Ga", "Ga", "Ga", "Ga", "O", "O", "O", "O", "O", "O", "Ga", "Ga", "Ga", "Ga", "O", "O", "O", "O", "O", "O", "Ga", "Ga", "Ga", "Ga", "O", "O", "O", "O", "O", "O", "Ga", "Ga", "Mg", "Mg", "Ir", "Mg", "Ir", "Mg", "Ir", "Ir", "Ir", "Ir", "Ir", "Mg", "Mg", "Ir", "Ir", "Mg", "Mg", "Ir", "Ir", "Ir", "Ir", "Ir", "Ir", "Mg", "Mg", "Ir", "Ir", "Mg", "Mg", "Ir", "Ir"], "cartesian_positions_angstrom": [[0.238, 0.686, -16.917], [0.275, 5.004, -16.792], [1.587, 2.774, -15.947], [3.972, 2.93, -15.674], [2.79, 0.076, -15.592], [2.734, 5.609, -15.44], [0.318, 7.276, -15.071], [0.29, 1.092, -14.256], [0.214, 4.913, -14.056], [2.662, 1.889, -13.45], [2.223, 7.416, -12.786], [2.521, 4.626, -12.404], [4.959, 2.824, -12.31], [4.898, 0.155, -12.025], [0.612, 4.611, -11.966], [3.047, 2.874, -11.714], [3.101, 0.07, -11.359], [3.19, 6.048, -11.339], [0.85, 7.336, -11.261], [0.577, 1.719, -10.887], [4.923, 5.812, -10.546], [2.413, 1.536, -10.358], [2.419, 7.252, -9.9], [0.023, 2.771, -9.368], [4.194, 4.408, -9.198], [1.459, 5.744, -9.12], [4.162, 7.062, -9.043], [1.694, 0.146, -8.979], [1.812, 2.829, -8.962], [3.895, 1.391, -8.919], [4.96, 8.571, -8.14], [2.499, 4.407, -8.16], [0.008, 5.787, -7.626], [2.487, 1.425, -7.472], [0.948, 4.324, -6.827], [3.252, 5.636, -6.821], [0.727, 1.343, -6.779], [0.761, 7.317, -6.777], [3.27, 3.032, -6.765], [3.473, 8.609, -6.726], [0.002, 2.901, -5.878], [2.482, 7.181, -5.895], [4.968, 0.002, -5.289], [2.502, 4.308, -5.314], [1.729, 8.511, -4.523], [4.219, 1.577, -4.51], [1.518, 2.875, -4.531], [4.235, 4.201, -4.519], [1.73, 5.874, -4.54], [4.002, 7.178, -4.516], [2.492, 1.439, -3.657], [0.0, 5.755, -3.657], [0.0, 2.878, -3.064], [2.492, 7.194, -3.064], [0.757, 4.445, -2.24], [3.249, 2.75, -2.24], [0.979, 1.439, -2.24], [3.249, 0.128, -2.24], [0.757, 7.066, -2.24], [3.471, 5.755, -2.24], [2.492, 4.316, -1.417], [0.0, 0.0, -1.417], [2.492, 1.439, -0.823], [0.0, 5.755, -0.823], [4.228, 1.311, 0.0], [1.736, 3.006, 0.0], [4.005, 4.316, 0.0], [1.736, 5.627, 0.0], [4.228, 7.322, 0.0], [1.513, 8.633, 0.0], [0.0, 2.878, 0.823], [2.492, 7.194, 0.823], [2.492, 4.316, 1.417], [4.984, 8.633, 1.417], [3.249, 5.884, 2.24], [0.757, 4.188, 2.24], [3.471, 2.878, 2.24], [0.757, 1.567, 2.24], [3.249, 8.505, 2.24], [0.979, 7.194, 2.24], [0.0, 5.755, 3.064], [2.492, 1.439, 3.064], [0.0, 2.878, 3.657], [2.492, 7.194, 3.657], [1.732, 2.747, 4.494], [4.234, 4.446, 4.496], [1.516, 5.758, 4.5], [4.227, 7.065, 4.5], [1.736, 0.128, 4.497], [4.007, 1.441, 4.493], [2.498, 4.314, 5.296], [4.981, 8.635, 5.304], [0.006, 5.762, 5.896], [2.489, 1.436, 5.894], [3.239, 2.998, 6.729], [3.471, 0.014, 6.746], [0.768, 7.332, 6.748], [3.257, 5.626, 6.747], [0.978, 4.315, 6.746], [0.76, 1.309, 6.753], [4.969, 2.871, 7.536], [2.509, 7.201, 7.547], [2.469, 4.307, 8.126], [0.026, 0.016, 8.147], [4.216, 4.147, 8.935], [4.018, 7.228, 8.963], [1.71, 5.907, 8.976], [1.541, 2.856, 9.008], [4.256, 1.558, 9.021], [1.741, 8.532, 9.06], [4.937, 5.724, 9.644], [2.54, 1.453, 9.873], [0.056, 2.839, 10.381], [2.464, 7.259, 10.415], [3.472, 5.783, 11.046], [0.797, 4.413, 11.164], [3.332, 2.77, 11.261], [3.308, 0.112, 11.304], [1.016, 1.509, 11.401], [0.866, 7.152, 11.474], [2.529, 4.368, 11.94], [0.04, 0.062, 12.178], [4.901, 5.675, 12.367], [2.653, 1.48, 12.681], [3.172, 4.808, 14.28], [0.645, 3.299, 14.582], [4.514, 0.398, 14.648], [0.821, 6.494, 14.821], [1.877, 0.551, 15.169], [3.214, 2.67, 15.874], [3.234, 7.006, 15.944], [4.524, 4.89, 16.664], [2.005, 4.777, 16.672], [0.821, 7.615, 17.495], [0.778, 2.105, 17.411], [3.366, 0.541, 17.297], [0.808, 4.836, 18.858], [3.32, 6.41, 18.9], [3.325, 3.284, 18.874], [4.569, 0.425, 19.57], [2.151, 0.672, 19.512], [0.822, 2.689, 20.365], [0.892, 7.013, 20.358], [2.135, 4.738, 21.156], [4.564, 5.002, 21.228], [3.375, 7.609, 21.857], [3.37, 2.086, 21.817], [0.902, 0.52, 21.892], [3.349, 4.87, 23.401], [0.911, 6.42, 23.335], [0.884, 3.287, 23.257], [2.13, 0.456, 24.111], [4.658, 0.552, 24.098]]}, "structure_relaxed_in_r2scan": {"lattice_angstrom": [[4.984, 0.0, 0.0], [0.0, 8.633, 0.0], [-1.992, 1.962, 41.545]], "species": ["Ir", "Ir", "Ir", "Ir", "Mg", "Mg", "Ir", "Ir", "Mg", "Mg", "Mg", "Ga", "Mg", "Ga", "O", "O", "O", "O", "O", "O", "Ga", "Ga", "Ga", "Ga", "O", "O", "O", "O", "O", "O", "Ga", "Ga", "Ga", "Ga", "O", "O", "O", "O", "O", "O", "Ga", "Ga", "Ga", "Ga", "O", "O", "O", "O", "O", "O", "Ga", "Ga", "Ga", "Ga", "O", "O", "O", "O", "O", "O", "Ga", "Ga", "Ga", "Ga", "O", "O", "O", "O", "O", "O", "Ga", "Ga", "Ga", "Ga", "O", "O", "O", "O", "O", "O", "Ga", "Ga", "Ga", "Ga", "O", "O", "O", "O", "O", "O", "Ga", "Ga", "Ga", "Ga", "O", "O", "O", "O", "O", "O", "Ga", "Ga", "Ga", "Ga", "O", "O", "O", "O", "O", "O", "Ga", "Ga", "Ga", "Ga", "O", "O", "O", "O", "O", "O", "Ga", "Ga", "Mg", "Mg", "Ir", "Mg", "Ir", "Mg", "Ir", "Ir", "Ir", "Ir", "Ir", "Mg", "Mg", "Ir", "Ir", "Mg", "Mg", "Ir", "Ir", "Ir", "Ir", "Ir", "Ir", "Mg", "Mg", "Ir", "Ir", "Mg", "Mg", "Ir", "Ir"], "cartesian_positions_angstrom": [[0.329, 0.725, -16.871], [0.32, 5.04, -16.758], [1.614, 2.868, -15.835], [3.989, 2.885, -15.79], [2.854, 0.077, -15.598], [2.795, 5.631, -15.483], [0.458, 7.262, -15.078], [0.293, 1.076, -14.242], [0.268, 4.915, -14.056], [2.692, 1.922, -13.477], [2.191, 7.399, -12.799], [2.573, 4.618, -12.438], [4.992, 2.808, -12.32], [4.874, 0.131, -12.07], [0.64, 4.596, -11.918], [3.082, 2.837, -11.654], [3.111, 0.024, -11.288], [3.192, 6.025, -11.286], [0.849, 7.342, -11.223], [0.587, 1.723, -10.857], [4.935, 5.805, -10.571], [2.418, 1.536, -10.371], [2.432, 7.257, -9.92], [0.023, 2.775, -9.399], [4.206, 4.408, -9.134], [1.465, 5.752, -9.081], [4.163, 7.056, -8.995], [1.708, 0.142, -8.935], [1.802, 2.819, -8.91], [3.909, 1.404, -8.874], [4.964, 8.57, -8.15], [2.496, 4.409, -8.16], [0.009, 5.783, -7.638], [2.482, 1.423, -7.482], [0.952, 4.335, -6.777], [3.255, 5.627, -6.787], [0.735, 1.33, -6.729], [0.754, 7.314, -6.746], [3.262, 3.024, -6.721], [3.472, 8.617, -6.694], [0.002, 2.899, -5.881], [2.483, 7.18, -5.902], [4.971, 0.001, -5.299], [2.5, 4.308, -5.323], [1.729, 8.506, -4.496], [4.224, 1.574, -4.482], [1.511, 2.881, -4.501], [4.233, 4.197, -4.496], [1.737, 5.876, -4.514], [4.001, 7.181, -4.493], [2.492, 1.439, -3.657], [0.0, 5.755, -3.657], [0.0, 2.878, -3.064], [2.492, 7.194, -3.064], [0.757, 4.445, -2.24], [3.249, 2.75, -2.24], [0.979, 1.439, -2.24], [3.249, 0.128, -2.24], [0.757, 7.066, -2.24], [3.471, 5.755, -2.24], [2.492, 4.316, -1.417], [0.0, 0.0, -1.417], [2.492, 1.439, -0.823], [0.0, 5.755, -0.823], [4.228, 1.311, 0.0], [1.736, 3.006, 0.0], [4.005, 4.316, 0.0], [1.736, 5.627, 0.0], [4.228, 7.322, 0.0], [1.513, 8.633, 0.0], [0.0, 2.878, 0.823], [2.492, 7.194, 0.823], [2.492, 4.316, 1.417], [4.984, 8.633, 1.417], [3.249, 5.884, 2.24], [0.757, 4.188, 2.24], [3.471, 2.878, 2.24], [0.757, 1.567, 2.24], [3.249, 8.505, 2.24], [0.979, 7.194, 2.24], [0.0, 5.755, 3.064], [2.492, 1.439, 3.064], [0.0, 2.878, 3.657], [2.492, 7.194, 3.657], [1.736, 2.749, 4.469], [4.232, 4.447, 4.47], [1.514, 5.752, 4.47], [4.23, 7.066, 4.468], [1.732, 0.132, 4.468], [4.007, 1.437, 4.466], [2.498, 4.315, 5.307], [4.98, 8.633, 5.311], [0.009, 5.762, 5.902], [2.489, 1.437, 5.898], [3.248, 2.998, 6.702], [3.467, 0.01, 6.711], [0.777, 7.336, 6.707], [3.255, 5.626, 6.709], [0.981, 4.311, 6.712], [0.756, 1.309, 6.72], [4.976, 2.872, 7.544], [2.511, 7.197, 7.55], [2.474, 4.305, 8.139], [0.024, 0.015, 8.15], [4.226, 4.164, 8.9], [4.023, 7.215, 8.916], [1.703, 5.899, 8.921], [1.535, 2.85, 8.971], [4.24, 1.562, 8.979], [1.748, 8.522, 9.004], [4.951, 5.739, 9.683], [2.526, 1.441, 9.879], [0.043, 2.833, 10.375], [2.459, 7.247, 10.404], [3.447, 5.762, 11.003], [0.782, 4.415, 11.127], [3.314, 2.758, 11.22], [3.299, 0.102, 11.25], [1.01, 1.478, 11.326], [0.807, 7.112, 11.358], [2.509, 4.353, 11.953], [0.04, 0.035, 12.18], [4.854, 5.653, 12.366], [2.657, 1.453, 12.665], [3.13, 4.786, 14.276], [0.634, 3.256, 14.566], [4.473, 0.358, 14.625], [0.818, 6.504, 14.813], [1.853, 0.557, 15.066], [3.212, 2.661, 15.903], [3.221, 6.987, 15.963], [4.518, 4.844, 16.616], [2.002, 4.786, 16.667], [0.793, 7.629, 17.464], [0.766, 2.081, 17.379], [3.326, 0.534, 17.236], [0.765, 4.848, 18.816], [3.29, 6.402, 18.88], [3.292, 3.29, 18.87], [4.549, 0.538, 19.484], [2.12, 0.554, 19.473], [0.823, 2.703, 20.332], [0.822, 7.02, 20.301], [2.094, 4.863, 21.135], [4.528, 4.879, 21.175], [3.324, 7.62, 21.774], [3.327, 2.082, 21.748], [0.848, 0.529, 21.845], [3.294, 4.881, 23.348], [0.826, 6.412, 23.249], [0.829, 3.308, 23.2], [2.075, 0.518, 24.028], [4.596, 0.514, 24.018]]}}, {"contact_face": "(0001)", "contact_strains_percent": [-3.5, -3.5], "area_angstrom2": 43.0, "formula": "Ga44Ir22Mg14O66", "electron_barrier_eV": 0.42, "hole_barrier_eV": 4.21, "interface_energy_J_per_m2": -0.19, "rough_electron_barriers_at_the_semiconductors_upper_and_lower_faces_from_the_field_in_its_middle_eV": [0.32, 0.51], "k_mesh": [6, 4, 1], "largest_force_eV_per_angstrom": 0.057, "relaxation_settled": true, "thickest_mixed_layer_angstrom": 0.0, "contact_atoms": 36, "contact_atoms_over_3.6_angstrom_from_the_semiconductors": 24, "structure_from_the_learned_potential": {"lattice_angstrom": [[4.984, 0.0, 0.0], [0.0, 8.633, 0.0], [1.964, 0.408, 38.43]], "species": ["Mg", "Mg", "Ir", "Ir", "Ir", "Ir", "Ir", "Ir", "Mg", "Mg", "Mg", "Ga", "Ga", "O", "O", "O", "O", "O", "O", "Ga", "Ga", "Ga", "Ga", "O", "O", "O", "O", "O", "O", "Ga", "Ga", "Ga", "Ga", "O", "O", "O", "O", "O", "O", "Ga", "Ga", "Ga", "Ga", "O", "O", "O", "O", "O", "O", "Ga", "Ga", "Ga", "Ga", "O", "O", "O", "O", "O", "O", "Ga", "Ga", "Ga", "Ga", "O", "O", "O", "O", "O", "O", "Ga", "Ga", "Ga", "Ga", "O", "O", "O", "O", "O", "O", "Ga", "Ga", "Ga", "Ga", "O", "O", "O", "O", "O", "O", "Ga", "Ga", "Ga", "Ga", "O", "O", "O", "O", "O", "O", "Ga", "Ga", "Ga", "Ga", "O", "O", "O", "O", "O", "O", "Ga", "Ga", "Ga", "Ga", "O", "O", "O", "O", "O", "O", "Ga", "Ga", "Mg", "Mg", "Mg", "Ir", "Ir", "Ir", "Ir", "Ir", "Ir", "Mg", "Mg", "Ir", "Ir", "Mg", "Mg", "Ir", "Ir", "Ir", "Ir", "Ir", "Ir", "Mg", "Mg", "Ir", "Ir"], "cartesian_positions_angstrom": [[3.964, 6.069, -16.55], [1.499, 1.775, -16.358], [2.876, 8.179, -15.126], [0.206, 4.002, -15.036], [4.014, 1.693, -15.01], [1.47, 6.034, -15.0], [0.375, 8.264, -14.434], [2.681, 3.811, -14.364], [3.893, 6.152, -13.434], [2.425, 1.017, -12.941], [4.996, 2.882, -12.605], [0.068, 8.486, -12.002], [2.482, 4.264, -11.957], [1.012, 1.47, -11.533], [3.427, 5.832, -11.443], [3.293, 0.012, -11.343], [0.771, 4.155, -11.202], [0.982, 7.091, -11.219], [3.512, 2.801, -11.213], [0.03, 5.74, -10.334], [2.536, 1.436, -10.24], [2.509, 7.189, -10.033], [4.988, 2.93, -9.749], [4.192, 7.077, -9.054], [1.558, 5.754, -9.026], [1.764, 0.11, -9.028], [1.74, 2.747, -8.988], [4.081, 1.445, -8.992], [4.214, 4.462, -8.98], [0.022, 8.599, -8.17], [2.482, 4.344, -8.119], [4.982, 5.761, -7.541], [2.494, 1.424, -7.478], [0.762, 7.324, -6.772], [3.257, 3.008, -6.755], [0.976, 4.314, -6.756], [3.484, 8.617, -6.756], [0.753, 1.305, -6.746], [3.252, 5.63, -6.739], [0.003, 2.878, -5.893], [2.493, 7.192, -5.9], [4.982, 0.001, -5.302], [2.496, 4.319, -5.288], [1.739, 8.506, -4.511], [4.222, 1.57, -4.507], [1.518, 2.874, -4.507], [4.234, 4.188, -4.502], [1.73, 5.888, -4.508], [4.01, 7.189, -4.506], [2.492, 1.439, -3.657], [0.0, 5.755, -3.657], [0.0, 2.878, -3.064], [2.492, 7.194, -3.064], [0.757, 4.445, -2.24], [3.249, 2.75, -2.24], [0.979, 1.439, -2.24], [3.249, 0.128, -2.24], [0.757, 7.066, -2.24], [3.471, 5.755, -2.24], [2.492, 4.316, -1.417], [0.0, 0.0, -1.417], [2.492, 1.439, -0.823], [0.0, 5.755, -0.823], [4.228, 1.311, 0.0], [1.736, 3.006, 0.0], [4.005, 4.316, 0.0], [1.736, 5.627, 0.0], [4.228, 7.322, 0.0], [1.513, 8.633, 0.0], [0.0, 2.878, 0.823], [2.492, 7.194, 0.823], [2.492, 4.316, 1.417], [4.984, 8.633, 1.417], [3.249, 5.884, 2.24], [0.757, 4.188, 2.24], [3.471, 2.878, 2.24], [0.757, 1.567, 2.24], [3.249, 8.505, 2.24], [0.979, 7.194, 2.24], [0.0, 5.755, 3.064], [2.492, 1.439, 3.064], [0.0, 2.878, 3.657], [2.492, 7.194, 3.657], [1.73, 2.748, 4.511], [4.232, 4.443, 4.505], [1.517, 5.76, 4.512], [4.221, 7.066, 4.508], [1.744, 0.126, 4.518], [4.008, 1.446, 4.511], [2.495, 4.314, 5.291], [4.984, 8.635, 5.3], [0.001, 5.751, 5.889], [2.493, 1.448, 5.903], [0.742, 7.326, 6.742], [3.256, 3.009, 6.75], [3.257, 5.628, 6.752], [3.482, 0.015, 6.763], [0.762, 1.314, 6.77], [0.973, 4.323, 6.767], [2.481, 7.207, 7.454], [4.987, 2.873, 7.562], [2.491, 4.291, 8.12], [0.015, 0.039, 8.168], [1.768, 5.901, 8.98], [1.763, 8.535, 9.005], [4.108, 7.18, 9.024], [4.2, 4.199, 9.013], [1.544, 2.891, 9.032], [4.198, 1.575, 9.045], [0.045, 5.716, 9.766], [2.497, 1.458, 10.013], [2.547, 7.219, 10.206], [0.011, 2.899, 10.366], [0.732, 4.52, 11.17], [0.984, 1.552, 11.25], [3.296, 0.04, 11.28], [3.445, 5.914, 11.385], [3.374, 2.81, 11.42], [1.008, 7.172, 11.512], [2.449, 4.374, 11.963], [0.084, 0.147, 12.022], [0.044, 5.744, 12.695], [2.563, 7.471, 12.79], [3.36, 2.149, 13.378], [2.031, 4.405, 14.367], [4.679, 8.575, 14.427], [0.913, 2.169, 14.986], [4.521, 4.307, 15.022], [3.41, 6.441, 15.068], [2.16, 0.12, 15.056], [0.923, 6.504, 16.361], [3.411, 2.205, 16.515], [0.972, 3.646, 17.064], [3.473, 8.012, 17.071], [3.41, 5.081, 17.64], [0.912, 0.768, 17.626], [4.632, 2.924, 19.056], [2.139, 7.247, 19.026], [3.409, 0.822, 19.282], [0.923, 5.134, 19.224], [2.189, 2.924, 19.36], [4.688, 7.236, 19.308], [3.428, 5.056, 20.798], [0.938, 0.759, 20.782], [0.871, 3.652, 21.366], [3.378, 7.912, 21.333]]}, "structure_relaxed_in_r2scan": {"lattice_angstrom": [[4.984, 0.0, 0.0], [0.0, 8.633, 0.0], [2.049, 0.422, 38.365]], "species": ["Mg", "Mg", "Ir", "Ir", "Ir", "Ir", "Ir", "Ir", "Mg", "Mg", "Mg", "Ga", "Ga", "O", "O", "O", "O", "O", "O", "Ga", "Ga", "Ga", "Ga", "O", "O", "O", "O", "O", "O", "Ga", "Ga", "Ga", "Ga", "O", "O", "O", "O", "O", "O", "Ga", "Ga", "Ga", "Ga", "O", "O", "O", "O", "O", "O", "Ga", "Ga", "Ga", "Ga", "O", "O", "O", "O", "O", "O", "Ga", "Ga", "Ga", "Ga", "O", "O", "O", "O", "O", "O", "Ga", "Ga", "Ga", "Ga", "O", "O", "O", "O", "O", "O", "Ga", "Ga", "Ga", "Ga", "O", "O", "O", "O", "O", "O", "Ga", "Ga", "Ga", "Ga", "O", "O", "O", "O", "O", "O", "Ga", "Ga", "Ga", "Ga", "O", "O", "O", "O", "O", "O", "Ga", "Ga", "Ga", "Ga", "O", "O", "O", "O", "O", "O", "Ga", "Ga", "Mg", "Mg", "Mg", "Ir", "Ir", "Ir", "Ir", "Ir", "Ir", "Mg", "Mg", "Ir", "Ir", "Mg", "Mg", "Ir", "Ir", "Ir", "Ir", "Ir", "Ir", "Mg", "Mg", "Ir", "Ir"], "cartesian_positions_angstrom": [[3.975, 6.024, -16.502], [1.516, 1.733, -16.277], [2.904, 8.141, -15.124], [0.261, 3.937, -15.0], [4.048, 1.64, -14.929], [1.511, 5.978, -14.942], [0.402, 8.192, -14.409], [2.721, 3.776, -14.318], [3.896, 6.126, -13.452], [2.341, 0.997, -12.975], [4.972, 2.904, -12.579], [0.037, 8.483, -12.012], [2.47, 4.274, -11.947], [0.986, 1.487, -11.47], [3.406, 5.852, -11.368], [3.27, 0.024, -11.293], [0.768, 4.173, -11.141], [0.953, 7.136, -11.125], [3.512, 2.835, -11.127], [0.026, 5.749, -10.306], [2.526, 1.45, -10.234], [2.518, 7.203, -10.038], [4.983, 2.931, -9.751], [4.18, 7.079, -8.986], [1.548, 5.768, -8.968], [1.774, 0.128, -8.969], [1.729, 2.75, -8.939], [4.071, 1.453, -8.938], [4.222, 4.46, -8.921], [0.026, 8.604, -8.169], [2.48, 4.347, -8.116], [4.982, 5.764, -7.537], [2.497, 1.423, -7.488], [0.758, 7.325, -6.731], [3.247, 3.005, -6.71], [0.978, 4.321, -6.711], [3.481, 8.626, -6.71], [0.764, 1.307, -6.7], [3.257, 5.627, -6.695], [0.002, 2.878, -5.891], [2.493, 7.194, -5.899], [4.983, 0.002, -5.307], [2.494, 4.319, -5.292], [1.734, 8.504, -4.478], [4.228, 1.566, -4.473], [1.516, 2.88, -4.475], [4.227, 4.187, -4.472], [1.734, 5.885, -4.476], [4.01, 7.196, -4.474], [2.492, 1.439, -3.657], [0.0, 5.755, -3.657], [0.0, 2.878, -3.064], [2.492, 7.194, -3.064], [0.757, 4.445, -2.24], [3.249, 2.75, -2.24], [0.979, 1.439, -2.24], [3.249, 0.128, -2.24], [0.757, 7.066, -2.24], [3.471, 5.755, -2.24], [2.492, 4.316, -1.417], [0.0, 0.0, -1.417], [2.492, 1.439, -0.823], [0.0, 5.755, -0.823], [4.228, 1.311, 0.0], [1.736, 3.006, 0.0], [4.005, 4.316, 0.0], [1.736, 5.627, 0.0], [4.228, 7.322, 0.0], [1.513, 8.633, 0.0], [0.0, 2.878, 0.823], [2.492, 7.194, 0.823], [2.492, 4.316, 1.417], [4.984, 8.633, 1.417], [3.249, 5.884, 2.24], [0.757, 4.188, 2.24], [3.471, 2.878, 2.24], [0.757, 1.567, 2.24], [3.249, 8.505, 2.24], [0.979, 7.194, 2.24], [0.0, 5.755, 3.064], [2.492, 1.439, 3.064], [0.0, 2.878, 3.657], [2.492, 7.194, 3.657], [1.733, 2.749, 4.482], [4.225, 4.446, 4.476], [1.514, 5.752, 4.478], [4.224, 7.067, 4.476], [1.736, 0.13, 4.482], [4.006, 1.44, 4.479], [2.491, 4.314, 5.298], [4.983, 8.634, 5.302], [-0.003, 5.749, 5.89], [2.489, 1.447, 5.904], [0.75, 7.324, 6.695], [3.253, 3.014, 6.709], [3.242, 5.63, 6.709], [3.478, 0.006, 6.712], [0.75, 1.314, 6.726], [0.97, 4.313, 6.724], [2.48, 7.207, 7.461], [4.979, 2.872, 7.561], [2.479, 4.292, 8.127], [0.008, 0.032, 8.161], [1.731, 5.89, 8.943], [1.761, 8.512, 8.94], [4.08, 7.164, 8.947], [4.201, 4.199, 8.966], [1.531, 2.874, 8.973], [4.179, 1.571, 8.977], [0.01, 5.722, 9.816], [2.496, 1.44, 10.005], [2.529, 7.193, 10.181], [0.002, 2.888, 10.345], [0.741, 4.476, 11.138], [0.95, 1.496, 11.143], [3.28, 0.007, 11.208], [3.483, 5.869, 11.275], [3.353, 2.772, 11.356], [0.989, 7.136, 11.438], [2.46, 4.36, 11.95], [0.058, 0.138, 12.013], [0.058, 5.713, 12.711], [2.513, 7.526, 12.79], [3.41, 2.188, 13.434], [2.039, 4.419, 14.331], [4.687, 8.597, 14.405], [0.93, 2.202, 14.942], [4.522, 4.335, 15.014], [3.408, 6.465, 15.021], [2.14, 0.135, 15.039], [0.936, 6.517, 16.29], [3.444, 2.211, 16.489], [1.055, 3.697, 16.996], [3.547, 8.032, 17.006], [3.454, 5.093, 17.649], [0.955, 0.77, 17.618], [4.71, 2.924, 19.01], [2.184, 7.267, 18.993], [3.466, 0.826, 19.276], [0.977, 5.136, 19.244], [2.246, 2.93, 19.321], [4.719, 7.229, 19.268], [3.501, 5.036, 20.752], [1.004, 0.749, 20.719], [0.919, 3.632, 21.397], [3.421, 7.911, 21.348]]}}], "notes_on_the_results": {"notes": ["at electron barriers under 0.27 eV the Fermi level is inside r²SCAN's own conduction band, whose electrons may hold the barrier up", "a negative interface energy may mean that the two crystals gain by reacting, or may come from where a free chemical potential was put in its range. The barrier is that of the arrangements found, and another search could give a different one", "the search could add or remove atoms at the chemical potentials given, as if from a reservoir, and the interface energy includes what that gained; had the two crystals been their only source, with pure elements left over, the same cells would give 0.30 J/m², or less if those elements reacted in turn"]}, "run_times": ["structure search with the learned potential PET-MAD, 2 runs (146 to 153 atoms): 682 to 1,008 s each on 16 vCPUs (AMD EPYC).", "r²SCAN relaxation in our DFT code, 2 runs (146 to 153 atoms): 240 to 761 s each on 16 vCPUs (AMD EPYC, Intel Xeon).", "r²SCAN single point in our DFT code (153 atoms): 635 s on 16 vCPUs (AMD EPYC).", "r²SCAN single point in our DFT code (146 atoms): 168 s on 16 vCPUs (AMD EPYC)."]}